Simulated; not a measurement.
{"formula": "Ga(NO2)(NO3)4", "space_group": "C2", "property": "electric field gradients and quadrupole couplings", "method": {"name": "r²SCAN+rVV10", "program": "dft", "known_error": "In our tests on 74 crystals, 83 quadrupole couplings of various elements lay typically 10% from the measured ones, and within 25% four times in five, though small ones can be far off."}, "notes": ["The gradients are for atoms at rest. Vzz is the tensor's principal value of largest size. A coupling is the size of eQVzz/h, for the isotope's tabulated quadrupole moment Q (Stone, IAEA, INDC(NDS)-0833, 2021). A site's number counts its element's sites in the structure's order.", "The remaining notes are on the crystal's structure and ground state.", "In a crystal of molecules, the gap in r²SCAN+rVV10 was typically 35 to 45% narrower than by G₀W₀ in our tests."], "caution": "Some of these results are doubtful; see the notes after them.", "values": {"sites": {"Ga": {"Vzz_1e21_V_per_m2": -2.72, "asymmetry": 0.04, "Vzz_axis": "at 35° to its shortest bond (to O)", "isotope": "69Ga", "quadrupole_coupling_size_MHz": 11.3, "highest_NQR_line_MHz": 5.63}, "N1": {"Vzz_1e21_V_per_m2": -0.28, "asymmetry": 0.95, "isotope": "14N", "quadrupole_coupling_size_MHz": 0.139, "highest_NQR_line_MHz": 0.137}, "N2": {"Vzz_1e21_V_per_m2": 1.11, "asymmetry": 0.33, "isotope": "14N", "quadrupole_coupling_size_MHz": 0.549, "highest_NQR_line_MHz": 0.457}, "N3": {"Vzz_1e21_V_per_m2": 1.58, "asymmetry": 0.11, "isotope": "14N", "quadrupole_coupling_size_MHz": 0.782, "highest_NQR_line_MHz": 0.609}, "O1": {"Vzz_1e21_V_per_m2": 13.2, "asymmetry": 0.06, "isotope": "17O", "quadrupole_coupling_size_MHz": 8.16, "highest_NQR_line_MHz": 2.44}, "O2": {"Vzz_1e21_V_per_m2": 12.9, "asymmetry": 0.1, "isotope": "17O", "quadrupole_coupling_size_MHz": 8.0, "highest_NQR_line_MHz": 2.4}, "O3": {"Vzz_1e21_V_per_m2": 21.8, "asymmetry": 0.08, "isotope": "17O", "quadrupole_coupling_size_MHz": 13.5, "highest_NQR_line_MHz": 4.05}, "O4": {"Vzz_1e21_V_per_m2": -20.6, "asymmetry": 0.97, "isotope": "17O", "quadrupole_coupling_size_MHz": 12.7, "highest_NQR_line_MHz": 3.39}, "O5": {"Vzz_1e21_V_per_m2": 22.3, "asymmetry": 0.19, "isotope": "17O", "quadrupole_coupling_size_MHz": 13.8, "highest_NQR_line_MHz": 4.11}, "O6": {"Vzz_1e21_V_per_m2": 21.2, "asymmetry": 0.5, "isotope": "17O", "quadrupole_coupling_size_MHz": 13.1, "highest_NQR_line_MHz": 3.77}, "O7": {"Vzz_1e21_V_per_m2": -21.3, "asymmetry": 0.76, "isotope": "17O", "quadrupole_coupling_size_MHz": 13.2, "highest_NQR_line_MHz": 3.63}, "O8": {"Vzz_1e21_V_per_m2": -20.3, "asymmetry": 0.98, "isotope": "17O", "quadrupole_coupling_size_MHz": 12.6, "highest_NQR_line_MHz": 3.33}}}, "structure": {"cell": {"a": 13.038, "b": 5.726, "c": 8.791, "beta": 132.31}, "sites": [["Ga", "2a", 0, -0.0146, 0], ["N", "2b", 0, 0.8546, 0.5], ["N", "4c", 0.1323, 0.7071, 0.9728], ["N", "4c", 0.169, 0.2987, 0.3229], ["O", "2b", 0, 0.0497, 0.5], ["O", "2b", 0, 0.6596, 0.5], ["O", "4c", 0.0478, 0.8709, 0.8418], ["O", "4c", 0.065, 0.3261, 0.2967], ["O", "4c", 0.159, 0.1762, 0.1857], ["O", "4c", 0.1453, 0.7008, 0.1288], ["O", "4c", 0.1898, 0.5804, 0.9424], ["O", "4c", 0.2166, 0.8776, 0.5344]], "relaxed_in": "r²SCAN+rVV10", "starting_structure": "a measured one from the Crystallography Open Database"}, "ground_state": {"method": "r²SCAN+rVV10", "program": "dft", "energy_above_hull_meV_per_atom": 0, "magnetic_order": "none"}, "notes_on_the_results": {"notes": ["By Löwdin's projections, Ga's p orbital along the axis of Vzz holds 0.40 electrons, and the two across it 0.39 each on average. These counts move charge from anions to cations, so they compare only between sites with like neighbours, and to about 0.03 electron. In our tests an imbalance of under 0.2 electron followed the gradient poorly.", "Where the asymmetry is near 1, Vzz's sign and axis say little.", "The remaining notes are on the crystal's structure and ground state.", "Its volume ends 5% smaller than in the measured structure from which it began. The calculation leaves out thermal and zero-point expansion."]}, "run_times": {"this_property": ["r²SCAN+rVV10 single point with electric field gradients (20 atoms, 180 k-points): 16 s on 16 vCPUs (AMD EPYC).", "r²SCAN+rVV10 single point (20 atoms, 180 k-points): 19 s on 16 vCPUs (AMD EPYC).", "Together these used 9.3 vCPU-minutes."]}}